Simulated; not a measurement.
{"formula": "Y2PtSn", "space_group": "P2_1/m", "property": "electric field gradients and quadrupole couplings", "method": {"name": "r²SCAN", "program": "dft", "known_error": "These runs use's own PAW data, which differ from the ground state's."}, "notes": ["The gradients are for atoms at rest. Vzz is the tensor's principal value of largest size. A site's number counts its element's sites in the structure's order.", "Spin–orbit coupling is left out, which can move the gradients at and beside Pt and Sn. In our tests it moved some heavy elements' by next to nothing, and Bi's in Bi₂Se₃ by over half.", "We haven't compared a gradient at Pt with measurement, so the known error doesn't cover it."], "caution": "Some of these results are doubtful; see the notes after them.", "structure": {"cell": {"a": 6.067, "b": 4.352, "c": 8.157, "beta": 111.22}, "sites": [["Y", "2e", 0.205, 0.25, 0.4472], ["Y", "2e", 0.2287, 0.25, 0.9051], ["Pt", "2e", 0.6669, 0.25, 0.2945], ["Sn", "2e", 0.6751, 0.25, 0.7925]], "relaxed_in": "r²SCAN", "starting_structure": "a calculated one from the Alexandria database"}, "values": {"sites": {"Y1": {"Vzz_1e21_V_per_m2": -2.72, "asymmetry": 0.56}, "Y2": {"Vzz_1e21_V_per_m2": 1.69, "asymmetry": 0.59}, "Pt": {"Vzz_1e21_V_per_m2": 35.0, "asymmetry": 0.2, "Vzz_axis": "along c"}, "Sn": {"Vzz_1e21_V_per_m2": -5.49, "asymmetry": 0.63}}}, "ground_state": {"method": "r²SCAN", "program": "dft", "energy_above_hull_meV_per_atom": 0, "magnetic_order": "none"}, "notes_on_the_results": {"notes": ["By Löwdin's projections in the DFT code, Pt's d orbitals hold 9.01 electrons, and dxy + dx²−y² − (dxz + dyz)/2 − dz² is −0.07, with z along the axis of Vzz. These counts move charge from anions to cations, so they compare only between sites with like neighbours, and to about 0.03 electron. A positive imbalance makes Vzz more positive, but uneven p orbitals, which aren't counted, often outweigh it.", "The gradient at Pt is what is left of large parts that cancel.", "At Y1, Y2 and Sn, a coarser mesh of k-points may change the gradient by up to a quarter, or by 0.04 × 10²¹ V/m² where it is small."]}, "run_times": {"this_property": ["r²SCAN single point with electric field gradients (8 atoms, 2,100 k-points): 93 s on 16 vCPUs (Intel Xeon).", "r²SCAN single point with electric field gradients on a coarser k-mesh as a check (8 atoms, 960 k-points): 83 s on 4 vCPUs (Intel Xeon).", "r²SCAN single point (8 atoms, 480 k-points): 14 s on 16 vCPUs (AMD EPYC).", "Together these used 34 vCPU-minutes."]}}